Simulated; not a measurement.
{"formula": "C2H10MgN8O4", "space_group": "P2_1/c", "property": "refractive index and optical absorption", "method": {"name": "r²SCAN+rVV10 by independent particles, moved to HSE06's gap, without excitons, local fields, phonons or spin–orbit coupling", "program": "dft", "known_error": "In our tests on three crystals of molecules or rare-gas atoms the refractive index was 6 to 9% too high, partly because their relaxed cells are denser than the measured ones."}, "notes": ["Local fields, which are strong in a molecule or a molecular ion, would lower the index most along its bonds, and can halve the birefringence, though they hardly changed a carbonate's.", "The onsets rest on HSE06's gap, which is too narrow in such crystals, and leave out excitons, which lower a real edge and so take back much of that error, or reverse it. In our two tests, that gap lay 0.3 and 0.4 eV above the measured edge of absorption.", "Coordinates of k are in the reciprocal axes of the conventional cell.", "The remaining notes are on the crystal's structure and ground state.", "In a crystal of molecules, the gap in r²SCAN+rVV10 was typically 35 to 45% narrower than by G₀W₀ in our tests."], "values": {"refractive_index_at_long_wavelengths": 1.62, "electronic_permittivity": 2.64, "refractive_index_at_589_nm": 1.64, "refractive_index_at_589_nm_by_polarisation": {"at 17° from c": 1.47, "at 23° from a": 1.71, "along b": 1.74}, "birefringence_at_long_wavelengths": 0.252, "birefringence_at_589_nm": 0.266, "abbe_number": 50, "onset_of_direct_absorption_at_1_per_μm_eV": 6.74, "onset_above_band_gap_eV": 0.04, "onset_of_direct_absorption_at_10_per_μm_eV": 6.95, "direct_absorption_at_589_nm_per_μm": 0, "efficiency_of_an_ideal_solar_cell_0.5_μm_thick_by_direct_absorption_percent": 0.0}, "structure": {"cell": {"a": 5.677, "b": 11.589, "c": 6.739, "beta": 96.77}, "sites": [["Mg", "2a", 0, 0, 0], ["C", "4e", 0.0774, 0.2214, 0.4842], ["O", "4e", 0.2259, 0.5447, 0.7494], ["O", "4e", 0.2303, 0.5486, 0.3023], ["N", "4e", 0.1632, 0.1728, 0.0186], ["N", "4e", 0.2452, 0.1421, 0.5297], ["N", "4e", 0.392, 0.1879, 0.0882], ["N", "4e", 0.4405, 0.2025, 0.5947], ["H", "4e", 0.1028, 0.7015, 0.0746], ["H", "4e", 0.2401, 0.013, 0.3565], ["H", "4e", 0.2519, 0.0117, 0.705], ["H", "4e", 0.3299, 0.6098, 0.796], ["H", "4e", 0.3841, 0.5881, 0.3403]], "relaxed_in": "r²SCAN+rVV10", "starting_structure": "a measured one from the Crystallography Open Database"}, "ground_state": {"method": "r²SCAN+rVV10", "program": "dft", "energy_above_hull_meV_per_atom": 183, "magnetic_order": "none"}, "notes_on_the_results": {"notes": ["Every transition is moved up by 1.09 eV, which makes the least direct gap 6.71 eV, as in HSE06. That is also its band gap, to within 0.02 eV.", "The transition across r²SCAN+rVV10's least direct gap, at a point near k = (0.29, 0, 0), is weak: its Kane energy 2|p|²/m is 0.04 eV, as a mean over polarisations. That is summed over the 2 transitions within about 0.03 eV of the lowest. The first transition at that point whose mean Kane energy is 1 eV or more lies 0.39 eV higher.", "Some polarisation reaches 1 per μm at 6.71 eV, and at 7.10 eV all of them do, a spread of 0.38 eV. The first polarisation lies at 31° from a and the last along c, 68° apart.", "Up to 14 eV, the mean ε₂, smoothed by 0.1 eV, has peaks of 3.2 at 7.2 eV, 4.8 at 8.1 eV and 1.4 at 10.8 eV."]}, "run_times": {"this_property": ["HSE06 single point with band energies (50 atoms, 12 k-points, bands at 8 k-points): 40 s on 16 vCPUs (Intel Xeon).", "r²SCAN+rVV10 single point with independent-particle optics (50 atoms, 40 k-points, 211 bands, k·p interpolation between the k-points): 67 s on 16 vCPUs (Intel Xeon).", "r²SCAN+rVV10 single point with independent-particle optics (50 atoms, 40 k-points, 1 k-point for the optics, 83 empty bands): 36 s on 16 vCPUs (Intel Xeon).", "Together these used 38 vCPU-minutes."]}}